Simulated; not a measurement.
{"formula": "Ti2NbAl5", "space_group": "I4/mmm", "property": "orbital make-up of the electronic states", "method": {"name": "r²SCAN, with Löwdin's projections of the states", "program": "our DFT code", "known_error": "In our tests on 61 crystals, our DFT code and VASP agreed within 0.05 eV on a centre and 1 point on a share nine times in ten, but another choice of orbitals often changes a share by 10 to 60% of itself, and typically moves a centre by 0.1 eV, or by 0.3 for an early metal's d and 0.7 for a metal's p."}, "notes": ["Our DFT code projects the states on free atoms' orbitals, made orthogonal by Löwdin's method, and our own script averages over energy, so counts and shares are approximate.", "A shell's centre is the mean energy of the middle 80% of its filled states, over all its element's atoms, and its marks are the means around their 10% and 90% points. Its count includes its share of the bonds, so a formally empty shell has one too.", "Energies are from the Fermi level, and states are counted down to −17 eV. A shell may have gaps between its marks, so its centre is a mean and needn't be a level. Weight in a distant band can pull a mark far out, and the centre too.", "Densities of states are of both spins, and are converged to about 5%, except beside narrow peaks and in dips. Those at the Fermi level are averaged over about 0.1 eV, so beside a steep edge they take in its tail.", "The rest of the states lies in shells that aren't named, such as most elements' outer s, or in no orbital, as between the atoms. Most metals' empty p shells aren't projected on, so their neighbours' counts and shares take in part of that weight."], "values": {"filled_shells": {"Ti 3d": {"electrons_per_atom": 3.0, "centre_eV": -1.46, "lower_mark_eV": -3.9, "upper_mark_eV": -0.2}, "Nb 4d": {"electrons_per_atom": 4.7, "centre_eV": -2.61, "lower_mark_eV": -5.7, "upper_mark_eV": -0.6}, "Al 3p": {"electrons_per_atom": 2.2, "centre_eV": -3.72, "lower_mark_eV": -7.7, "upper_mark_eV": -1.3}}, "states_at_the_fermi_level_per_eV_per_atom": 0.61, "mean_states_per_eV_per_atom_in_ranges_from_the_fermi_level": {"−1.5 to 0 eV": 0.51, "−0.3 to 0 eV": 0.6, "0 to 0.3 eV": 0.5, "0 to 1.5 eV": 0.63}, "shares_at_the_fermi_level_percent": {"Ti 3d": 47, "Nb 4d": 22, "Al 3p": 22, "the rest": 10}, "states_at_the_fermi_level_per_eV_per_atom_of_its_element": {"Ti 3d": 1.14, "Nb 4d": 1.07, "Al 3p": 0.21}}, "structure": {"cell": {"a": 3.933, "c": 16.417}, "sites": [["Ti", "4e", 0, 0, 0.2445], ["Nb", "2a", 0, 0, 0], ["Al", "2b", 0, 0, 0.5], ["Al", "8g", 0, 0.5, 0.1273]], "relaxed_in": "r²SCAN", "starting_structure": "a calculated one from the Alexandria database"}, "ground_state": {"method": "r²SCAN", "program": "our DFT code", "energy_above_hull_meV_per_atom": 29, "magnetic_order": "none"}, "notes_on_the_results": {"notes": ["Within 1.5 eV of the Fermi level the density of states, per eV and atom and averaged over about 0.1 eV, is highest (0.97) at +1.30 eV. Within 1.5 eV of the Fermi level it is lowest (0.33) at −1.20 eV."]}, "run_times": {"this_property": ["Our DFT code, r²SCAN single point with density of states (8 atoms, 9×9×9 k-mesh, 17×17×17 k-mesh for the density of states): 14 s on 16 vCPUs (AMD EPYC)."]}}